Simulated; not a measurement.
{"material": "amorphous Al₀.₈B₀.₂O₁.₅ on monolayer MoS₂", "family": "amorphous insulators on monolayer channels", "design": {"channel": "MoS2", "host": "Al", "guest": "B", "share": 0.2, "nitrogen": 0}, "what": "one periodic stack of amorphous Al₀.₈B₀.₂O₁.₅ and monolayer MoS₂, with two interfaces", "formula": "Al45Mo12B11H8O88S24", "method": "A stack is periodic, with one perfect trigonal prismatic sheet of 12 formula units between the two faces of a film of the insulator. The film was melted and quenched alone by the learned potential PET-MAD, with every mass set to 25 u, and four hydrogens on each face, which extra anions balance (two H₂O in an oxide). Restraints kept it within 21 Å, the anions apart, and each hydrogen on an anion near its face. That potential, with D3's dispersion, laid the sheet on the film and set the stack's height. Then r²SCAN+rVV10 relaxed its atoms for up to about eight steps at Γ, and r²SCAN at one other k-point lined up the sheet and the film's middle by the potentials at their atoms. The insulator's edges are medians over 6 cells of the glass alone, which PET-MAD quenched and r²SCAN relaxed. They are from PBE0 with 1/ε∞ of exact exchange, in one snapshot of PET-MAD's zero-point and 300 K vibrations. The sheet is cut from the 2H crystal, as r²SCAN+rVV10 relaxes that. Its edges are the free sheet's in HSE06, each moved as spin–orbit coupling moves r²SCAN's. The code is our DFT code, but for the crystal, the spin–orbit shifts and the glass's ε∞, which are VASP's.", "check_against_measurements": {"summary": "This method failed its check, against 20 barriers for holes by photoemission on MoS₂ and WS₂ of one or more layers. A change of insulator was 1.31 eV off (root mean square), where 0.5 was allowed and predicting no change gives 1.28. The values were 1.0 eV off, and the worst, one each of TiO₂ and ZnO, 2.5 eV. Three changes of channel on silica were 0.95 eV off, against 0.57. Six conduction edges by internal photoemission were from 0.4 eV too low to 1.4 eV too high. These figures are from before hydrogen was tethered to the anions in the melt. The channel's gap, which the barrier for electrons subtracts, is unchecked, as are the density, the permittivity and the bonds.", "properties": {}}, "caveats": ["The barriers rest on the dipoles of the film's faces, which the potential and the assumed amount of hydrogen set, and the standard errors leave that out. The potential feels no long-range field, and nothing keeps a film unpolarised. So a stack's barriers are for the film's middle, between faces whose own can differ by 2 eV. An insulator that is grown on a sheet may meet it quite differently, and its screening of the sheet's gap isn't included.", "A stack has a gap if r²SCAN gives it over 0.3 eV at its one k-point. The others are averaged in, and the mean is unsound if they are the majority.", "By our own rule, a cell is partly crystallised if its cations' strongest Bragg peak is over half a perfect crystal's. Glassy ones have 0.15 to 0.4 of it, and some lie between.", "The hybrid's gaps of these glasses can miss those of real films by about 2 eV either way. Silica's is 9.9 eV against a measured 8.9 (Afanas'ev and Stesmans, 2000).", "The quick quench leaves defects in some films, such as molecules of water, or silicon with under four anions."], "against_photoemission": "This very pair wasn't compared. In the check's Al₂O₃ on monolayer MoS₂, the insulator's conduction edge over the channel's valence edge is 0.31 eV above one group's measured value, and the barrier for holes is 0.61 eV below one group's measured value. In the check's Al₂O₃ on multilayer MoS₂, the barrier for holes is within 0.1 eV of the median of 2 series of measurements (whose values span 0.0 eV). This design may miss by another amount.", "this_stack": {"electron_barrier_ev": 2.621, "hole_barrier_ev": 2.973, "r2scan_gap_at_one_k_point_ev": 2.111}, "mean_of_all_stacks": {"electron_barrier_ev": 2.609, "hole_barrier_ev": 2.985, "percent_with_a_gap": 100.0}, "partly_crystallised": false, "strongest_bragg_peak_of_the_cations": 0.258, "closest_pair_across_without_hydrogen": {"atoms": "S–B", "angstrom": 2.99}, "hydrogens_on_no_anion": 0, "oxygens_with_two_or_more_hydrogens": 1, "quench_ps": 14.1, "structure_from_learned_potential": {"lattice_angstrom": [[11.0, 0.0, 0.0], [-5.5, 9.526, 0.0], [0.0, 0.0, 25.24]], "sites_fractional": [["Mo", 0.1602, 0.6722, 0.0674], ["S", 0.8278, 0.3383, 0.0044], ["S", 0.8268, 0.3379, 0.1249], ["Mo", 0.3271, 0.0063, 0.0671], ["S", 0.9956, 0.6735, 0.0049], ["S", 0.9927, 0.6718, 0.1284], ["Mo", 0.1605, 0.172, 0.0666], ["S", 0.8275, 0.8379, 0.0052], ["S", 0.8284, 0.8398, 0.1285], ["Mo", 0.3268, 0.5049, 0.0678], ["S", 0.9946, 0.1717, 0.0046], ["S", 0.9941, 0.1723, 0.128], ["Mo", 0.4939, 0.8394, 0.0676], ["S", 0.1622, 0.5073, 0.0059], ["S", 0.1592, 0.5045, 0.1289], ["Mo", 0.4943, 0.3382, 0.0665], ["S", 0.161, 0.0056, 0.0052], ["S", 0.1602, 0.0061, 0.1283], ["Mo", 0.6616, 0.6715, 0.0673], ["S", 0.3274, 0.3397, 0.0053], ["S", 0.3273, 0.3376, 0.1287], ["Mo", 0.8274, 0.0057, 0.0665], ["S", 0.4939, 0.6726, 0.0072], ["S", 0.4948, 0.6722, 0.1294], ["Mo", 0.6588, 0.17, 0.0655], ["S", 0.3273, 0.84, 0.006], ["S", 0.3268, 0.8399, 0.1291], ["Mo", 0.8279, 0.5065, 0.0657], ["S", 0.4924, 0.1711, 0.0045], ["S", 0.4952, 0.1726, 0.1281], ["Mo", 0.9947, 0.8388, 0.0668], ["S", 0.6609, 0.5053, 0.005], ["S", 0.6618, 0.5046, 0.128], ["Mo", 0.9954, 0.3382, 0.066], ["S", 0.6594, 0.0032, 0.0047], ["S", 0.6611, 0.0068, 0.1281], ["O", 0.0695, 0.779, 0.4786], ["Al", 0.7078, 0.387, 0.64], ["O", 0.3174, 0.1306, 0.8212], ["Al", 0.1793, 0.8089, 0.8458], ["O", 0.6457, 0.3975, 0.4699], ["Al", 0.4776, 0.8519, 0.8596], ["Al", 0.5732, 0.0854, 0.5989], ["O", 0.4973, 0.0995, 0.3874], ["O", 0.7032, 0.8031, 0.5395], ["O", 0.5699, 0.3681, 0.6835], ["O", 0.077, 0.0503, 0.7663], ["Al", 0.5776, 0.3494, 0.533], ["Al", 0.8221, 0.7789, 0.588], ["O", 0.8333, 0.3432, 0.243], ["O", 0.4417, 0.7573, 0.5011], ["Al", 0.1921, 0.4497, 0.4108], ["Al", 0.1369, 0.137, 0.365], ["O", 0.0812, 0.7399, 0.3796], ["O", 0.3915, 0.7933, 0.3898], ["B", 0.7485, 0.5267, 0.4593], ["O", 0.8973, 0.1938, 0.5256], ["O", 0.8181, 0.2247, 0.829], ["O", 0.4118, 0.9526, 0.6237], ["O", 0.6774, 0.3143, 0.3316], ["Al", 0.132, 0.0494, 0.8334], ["O", 0.135, 0.0793, 0.3014], ["O", 0.7211, 0.4269, 0.5746], ["O", 0.1611, 0.5916, 0.431], ["O", 0.4065, 0.1502, 0.4657], ["Al", 0.5609, 0.7097, 0.662], ["O", 0.8735, 0.9832, 0.4792], ["O", 0.1853, 0.525, 0.3419], ["O", 0.9527, 0.7347, 0.5761], ["Al", 0.5986, 0.7278, 0.7675], ["O", 0.0304, 0.418, 0.6004], ["O", 0.1388, 0.6432, 0.8691], ["O", 0.0931, 0.2204, 0.6626], ["O", 0.21, 0.3688, 0.5622], ["Al", 0.7208, 0.7787, 0.361], ["Al", 0.0405, 0.3706, 0.5309], ["Al", 0.8844, 0.2767, 0.7662], ["Al", 0.437, 0.414, 0.6927], ["O", 0.3641, 0.9242, 0.8537], ["Al", 0.0495, 0.048, 0.6398], ["O", 0.4165, 0.0937, 0.7247], ["Al", 0.4368, 0.94, 0.3507], ["O", 0.283, 0.8355, 0.3133], ["O", 0.2343, 0.8054, 0.6865], ["Al", 0.3808, 0.3025, 0.8008], ["O", 0.0694, 0.8779, 0.8518], ["O", 0.2262, 0.8427, 0.776], ["Al", 0.9116, 0.2323, 0.2614], ["Al", 0.3143, 0.9934, 0.6703], ["O", 0.1719, 0.0371, 0.4076], ["O", 0.2699, 0.9858, 0.5341], ["Al", 0.1234, 0.8238, 0.5461], ["O", 0.9854, 0.504, 0.519], ["Al", 0.6875, 0.1678, 0.358], ["O", 0.8574, 0.2068, 0.329], ["O", 0.2984, 0.3123, 0.7414], ["O", 0.3543, 0.417, 0.6325], ["O", 0.65, 0.7625, 0.2894], ["O", 0.1038, 0.1769, 0.8624], ["Al", 0.0254, 0.603, 0.461], ["Al", 0.7953, 0.961, 0.7201], ["O", 0.6522, 0.9907, 0.5714], ["O", 0.6197, 0.8548, 0.7054], ["O", 0.2302, 0.3268, 0.3672], ["O", 0.6415, 0.4809, 0.2501], ["B", 0.8577, 0.1026, 0.3668], ["O", 0.0762, 0.3778, 0.7525], ["O", 0.5094, 0.5897, 0.7164], ["Al", 0.4364, 0.444, 0.3733], ["Al", 0.7023, 0.9468, 0.2838], ["Al", 0.9255, 0.1604, 0.4551], ["Al", 0.585, 0.5762, 0.2854], ["O", 0.8827, 0.7925, 0.3902], ["O", 0.5646, 0.6004, 0.9045], ["O", 0.4331, 0.3693, 0.5492], ["O", 0.7976, 0.3561, 0.7363], ["O", 0.6517, 0.2052, 0.6515], ["Al", 0.4555, 0.7178, 0.4366], ["O", 0.1648, 0.7092, 0.5844], ["Al", 0.3894, 0.0232, 0.793], ["O", 0.5614, 0.3627, 0.7835], ["O", 0.513, 0.16, 0.5463], ["Al", 0.5993, 0.2424, 0.7293], ["O", 0.6894, 0.6916, 0.6321], ["Al", 0.757, 0.7997, 0.4708], ["O", 0.9211, 0.9343, 0.6857], ["O", 0.0125, 0.7533, 0.7273], ["Al", 0.162, 0.3913, 0.631], ["Al", 0.8227, 0.0171, 0.545], ["Al", 0.5436, 0.8053, 0.5554], ["O", 0.7793, 0.5742, 0.7622], ["O", 0.7946, 0.9645, 0.3439], ["O", 0.586, 0.1235, 0.7919], ["O", 0.1956, 0.0318, 0.6435], ["O", 0.4047, 0.4801, 0.3009], ["O", 0.3825, 0.5373, 0.4194], ["O", 0.859, 0.5391, 0.4252], ["B", 0.6805, 0.1196, 0.8313], ["O", 0.8923, 0.5872, 0.3043], ["O", 0.0773, 0.3376, 0.4617], ["O", 0.6361, 0.7821, 0.4217], ["B", 0.4469, 0.1822, 0.4139], ["O", 0.2043, 0.4707, 0.8847], ["O", 0.3923, 0.422, 0.8504], ["Al", 0.7598, 0.4388, 0.277], ["Al", 0.0967, 0.2133, 0.7344], ["O", 0.9277, 0.9761, 0.587], ["O", 0.884, 0.5246, 0.654], ["O", 0.6358, 0.0121, 0.8655], ["O", 0.8926, 0.1362, 0.7371], ["B", 0.2414, 0.6209, 0.8865], ["Al", 0.3041, 0.7617, 0.6297], ["Al", 0.2211, 0.4125, 0.3038], ["O", 0.4939, 0.757, 0.8084], ["O", 0.4543, 0.2922, 0.3865], ["Al", 0.0642, 0.8659, 0.4189], ["O", 0.806, 0.0638, 0.2363], ["O", 0.0925, 0.3152, 0.259], ["B", 0.1325, 0.5053, 0.7246], ["O", 0.3705, 0.7092, 0.903], ["O", 0.2105, 0.5316, 0.6805], ["O", 0.9864, 0.1367, 0.3909], ["O", 0.7897, 0.841, 0.7707], ["Al", 0.9754, 0.5548, 0.5888], ["O", 0.0836, 0.5946, 0.7417], ["O", 0.7591, 0.6448, 0.48], ["O", 0.6132, 0.5887, 0.8137], ["Al", 0.956, 0.8708, 0.7464], ["O", 0.7731, 0.1232, 0.4113], ["B", 0.1479, 0.7595, 0.7326], ["B", 0.3397, 0.3835, 0.5772], ["O", 0.5915, 0.0077, 0.3149], ["O", 0.6276, 0.5797, 0.3565], ["B", 0.5199, 0.5389, 0.8572], ["B", 0.3885, 0.088, 0.5143], ["Al", 0.8959, 0.6435, 0.3658], ["O", 0.4441, 0.7238, 0.6151], ["Al", 0.2083, 0.6862, 0.3668], ["Al", 0.8996, 0.5534, 0.7232], ["B", 0.6572, 0.5052, 0.7856], ["H", 0.1149, 0.121, 0.2717], ["H", 0.2197, 0.8637, 0.299], ["H", 0.5965, 0.3175, 0.3472], ["H", 0.8284, 0.3466, 0.2044], ["H", 0.6572, 0.682, 0.9043], ["H", 0.0076, 0.1493, 0.8703], ["H", 0.1122, 0.402, 0.8717], ["H", 0.2786, 0.4438, 0.8738]]}, "structure_after_r2scan": {"lattice_angstrom": [[11.0, 0.0, 0.0], [-5.5, 9.526, 0.0], [0.0, 0.0, 25.24]], "sites_fractional": [["Mo", 0.1923, 0.7599, 0.0671], ["S", 0.8594, 0.4271, 0.0048], ["S", 0.8586, 0.4266, 0.1272], ["Mo", 0.3591, 0.0932, 0.0668], ["S", 0.0265, 0.7604, 0.0048], ["S", 0.0262, 0.7609, 0.1291], ["Mo", 0.1922, 0.2596, 0.0672], ["S", 0.859, 0.9263, 0.0048], ["S", 0.8599, 0.9272, 0.1288], ["Mo", 0.3596, 0.5931, 0.0672], ["S", 0.0255, 0.2591, 0.0049], ["S", 0.024, 0.2584, 0.1288], ["Mo", 0.5259, 0.9266, 0.067], ["S", 0.1919, 0.5927, 0.006], ["S", 0.1922, 0.5926, 0.129], ["Mo", 0.526, 0.4265, 0.067], ["S", 0.1927, 0.0936, 0.0049], ["S", 0.1926, 0.0931, 0.1289], ["Mo", 0.6932, 0.7603, 0.0672], ["S", 0.3586, 0.4259, 0.0054], ["S", 0.3595, 0.4264, 0.1292], ["Mo", 0.8581, 0.0927, 0.0667], ["S", 0.5269, 0.7601, 0.0056], ["S", 0.5263, 0.7602, 0.1293], ["Mo", 0.6911, 0.2589, 0.0661], ["S", 0.3588, 0.9259, 0.0049], ["S", 0.3592, 0.9267, 0.1289], ["Mo", 0.8601, 0.5948, 0.067], ["S", 0.5249, 0.2598, 0.0046], ["S", 0.5258, 0.2594, 0.1287], ["Mo", 0.0261, 0.9268, 0.0668], ["S", 0.6941, 0.5936, 0.0057], ["S", 0.6928, 0.5937, 0.1289], ["Mo", 0.0258, 0.4257, 0.0668], ["S", 0.6916, 0.0924, 0.0045], ["S", 0.6919, 0.0937, 0.1285], ["O", 0.0642, 0.7564, 0.4777], ["Al", 0.701, 0.3689, 0.6402], ["O", 0.3094, 0.1136, 0.8208], ["Al", 0.1699, 0.7909, 0.844], ["O", 0.6387, 0.3764, 0.4698], ["Al", 0.4689, 0.8371, 0.8595], ["Al", 0.5662, 0.0653, 0.5988], ["O", 0.4888, 0.0742, 0.386], ["O", 0.6957, 0.781, 0.5399], ["O", 0.5632, 0.351, 0.6835], ["O", 0.0684, 0.0399, 0.7685], ["Al", 0.5713, 0.3291, 0.533], ["Al", 0.8151, 0.7577, 0.5881], ["O", 0.8282, 0.3183, 0.2408], ["O", 0.4363, 0.7352, 0.5009], ["Al", 0.1856, 0.4257, 0.4109], ["Al", 0.1292, 0.1135, 0.3652], ["O", 0.0743, 0.7137, 0.3792], ["O", 0.3849, 0.7693, 0.3895], ["B", 0.7424, 0.5054, 0.459], ["O", 0.8878, 0.1713, 0.525], ["O", 0.8101, 0.2084, 0.8284], ["O", 0.4056, 0.9314, 0.6237], ["O", 0.668, 0.2868, 0.3294], ["Al", 0.1251, 0.0351, 0.8347], ["O", 0.1274, 0.0556, 0.3018], ["O", 0.7161, 0.4073, 0.5744], ["O", 0.1558, 0.5686, 0.431], ["O", 0.4008, 0.1246, 0.4649], ["Al", 0.5559, 0.6915, 0.6628], ["O", 0.8652, 0.9607, 0.4795], ["O", 0.1783, 0.4999, 0.3418], ["O", 0.9464, 0.7154, 0.5753], ["Al", 0.5932, 0.7108, 0.7687], ["O", 0.0191, 0.3938, 0.5999], ["O", 0.129, 0.6275, 0.8699], ["O", 0.0847, 0.2003, 0.6622], ["O", 0.2039, 0.3503, 0.5619], ["Al", 0.7139, 0.7537, 0.3605], ["Al", 0.0297, 0.3485, 0.5301], ["Al", 0.8747, 0.2583, 0.7652], ["Al", 0.4301, 0.3963, 0.6928], ["O", 0.3539, 0.9081, 0.8533], ["Al", 0.0419, 0.0265, 0.6407], ["O", 0.4078, 0.0748, 0.724], ["Al", 0.4289, 0.9145, 0.3496], ["O", 0.2755, 0.8074, 0.3124], ["O", 0.2239, 0.7855, 0.6849], ["Al", 0.3723, 0.286, 0.801], ["O", 0.0556, 0.8573, 0.8441], ["O", 0.2233, 0.822, 0.7749], ["Al", 0.9037, 0.2057, 0.2598], ["Al", 0.3074, 0.974, 0.6692], ["O", 0.1645, 0.013, 0.4074], ["O", 0.2643, 0.9633, 0.5342], ["Al", 0.1171, 0.8013, 0.5453], ["O", 0.9768, 0.4824, 0.5184], ["Al", 0.6791, 0.142, 0.3566], ["O", 0.8489, 0.1811, 0.3277], ["O", 0.291, 0.2954, 0.7411], ["O", 0.3475, 0.3973, 0.6324], ["O", 0.6418, 0.7363, 0.2893], ["O", 0.1009, 0.1585, 0.8685], ["Al", 0.0191, 0.5804, 0.46], ["Al", 0.7918, 0.9414, 0.7217], ["O", 0.6449, 0.9697, 0.5715], ["O", 0.6165, 0.8362, 0.7063], ["O", 0.2232, 0.3029, 0.3677], ["O", 0.6352, 0.4566, 0.249], ["B", 0.8497, 0.0782, 0.3661], ["O", 0.0673, 0.359, 0.7511], ["O", 0.5027, 0.5714, 0.7173], ["Al", 0.4295, 0.4196, 0.3732], ["Al", 0.6945, 0.9201, 0.2833], ["Al", 0.9165, 0.1374, 0.4546], ["Al", 0.5775, 0.5501, 0.285], ["O", 0.8771, 0.7676, 0.3878], ["O", 0.5471, 0.5871, 0.9046], ["O", 0.4266, 0.3488, 0.549], ["O", 0.7883, 0.3386, 0.7359], ["O", 0.6427, 0.1859, 0.6516], ["Al", 0.449, 0.6944, 0.4364], ["O", 0.1572, 0.686, 0.5838], ["Al", 0.3817, 0.0063, 0.7925], ["O", 0.5524, 0.3452, 0.7839], ["O", 0.5066, 0.14, 0.5464], ["Al", 0.5907, 0.2235, 0.7287], ["O", 0.6832, 0.6715, 0.6328], ["Al", 0.7488, 0.7774, 0.4712], ["O", 0.9198, 0.9161, 0.6889], ["O", 0.0062, 0.7368, 0.7285], ["Al", 0.1533, 0.3705, 0.6301], ["Al", 0.8148, 0.9957, 0.5452], ["Al", 0.5362, 0.7841, 0.5557], ["O", 0.7702, 0.5573, 0.7624], ["O", 0.7866, 0.9395, 0.3437], ["O", 0.5779, 0.1051, 0.7911], ["O", 0.1901, 0.0139, 0.6423], ["O", 0.3975, 0.4544, 0.3011], ["O", 0.3764, 0.5138, 0.4196], ["O", 0.8521, 0.5163, 0.4248], ["B", 0.6725, 0.1031, 0.831], ["O", 0.886, 0.558, 0.3035], ["O", 0.0684, 0.3143, 0.4614], ["O", 0.6295, 0.7581, 0.4214], ["B", 0.4396, 0.1572, 0.413], ["O", 0.1928, 0.4556, 0.8905], ["O", 0.3804, 0.405, 0.8499], ["Al", 0.752, 0.4117, 0.2754], ["Al", 0.0887, 0.1968, 0.7337], ["O", 0.9175, 0.9546, 0.5887], ["O", 0.8776, 0.5063, 0.6539], ["O", 0.6268, 0.9969, 0.8659], ["O", 0.8831, 0.1181, 0.7365], ["B", 0.2321, 0.6077, 0.8887], ["Al", 0.2958, 0.7398, 0.6296], ["Al", 0.2138, 0.3869, 0.3038], ["O", 0.4892, 0.7419, 0.8093], ["O", 0.4469, 0.2678, 0.3862], ["Al", 0.0574, 0.8412, 0.4175], ["O", 0.7986, 0.0364, 0.2359], ["O", 0.085, 0.2884, 0.2594], ["B", 0.1228, 0.4862, 0.723], ["O", 0.3621, 0.6971, 0.9033], ["O", 0.2014, 0.5128, 0.679], ["O", 0.9783, 0.1129, 0.3907], ["O", 0.7838, 0.8236, 0.7732], ["Al", 0.9665, 0.5329, 0.5883], ["O", 0.0752, 0.5757, 0.7408], ["O", 0.7539, 0.6243, 0.4795], ["O", 0.6052, 0.5712, 0.8152], ["Al", 0.9529, 0.8543, 0.7519], ["O", 0.7649, 0.1001, 0.4106], ["B", 0.1406, 0.7406, 0.7318], ["B", 0.3331, 0.3637, 0.5771], ["O", 0.5835, 0.9815, 0.3141], ["O", 0.6208, 0.5544, 0.3562], ["B", 0.5069, 0.5223, 0.8574], ["B", 0.3825, 0.066, 0.514], ["Al", 0.8892, 0.6175, 0.3644], ["O", 0.4383, 0.7041, 0.6159], ["Al", 0.202, 0.6612, 0.3663], ["Al", 0.8906, 0.5372, 0.7231], ["B", 0.6483, 0.4876, 0.7863], ["H", 0.1069, 0.0959, 0.2717], ["H", 0.2123, 0.8329, 0.2961], ["H", 0.5873, 0.2905, 0.3448], ["H", 0.8481, 0.3513, 0.2042], ["H", 0.6399, 0.6679, 0.9041], ["H", 0.0059, 0.1326, 0.8776], ["H", 0.0979, 0.3882, 0.8796], ["H", 0.2621, 0.4242, 0.8787]]}, "definitions": "The barrier for holes is the channel's valence edge less the insulator's, and that for electrons is the insulator's conduction edge less the channel's. By our own rule, the glass's valence edge passes over one filled level for every 20 anions, which in oxides usually puts it 0.2 to 0.7 eV under the highest, and with nitrogen can put it further. Its conduction edge passes over up to as many empty levels that are spread over fewer than ten atoms.", "run_times": ["r²SCAN and HSE06 on the channel in our DFT code, 2 runs (3 to 12 atoms): 8 to 30 s each on 16 vCPUs (AMD EPYC, Intel Xeon).", "melt, quench and vibrations of the glass with PET-MAD, 6 runs (125 atoms): 2,218 to 2,417 s each on 4 vCPUs (AMD EPYC).", "r²SCAN relaxation of the glass in our DFT code, 6 runs (125 atoms): 104 to 280 s each on 16 vCPUs (AMD EPYC).", "levels of the glass in our DFT code, once with HSE06 and twice with dielectric-dependent PBE0, 6 runs (125 atoms): 142 to 406 s each on 16 vCPUs (AMD EPYC, Intel Xeon).", "melt and quench of the film with PET-MAD, 16 runs (152 atoms): 932 to 2,640 s each on 4 vCPUs (AMD EPYC, Intel Xeon).", "relaxation of the sheet on the film with PET-MAD and D3, 16 runs (188 atoms): 267 to 714 s each on 4 vCPUs (AMD EPYC, Intel Xeon).", "r²SCAN+rVV10 relaxation of the stack in our DFT code, 16 runs (188 atoms): 43 to 129 s each on 16 vCPUs (AMD EPYC, Intel Xeon)."]}